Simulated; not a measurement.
{"reaction": "PtF3 → PtF2 + F", "what": "Loss of F from platinum trifluoride as a radical, in the gas", "about": "Each species is calculated as one uncharged molecule in vacuum, in its lowest form found, whatever its form in a real solid, liquid or vapour. Molecules are chosen to fill series, and some have never been made.", "series": ["Loss of F from MF3 as a radical, in the gas", "Loss of X from PtX3 as a radical, in the gas", "Loss of F from PtFₙ as a radical, in the gas"], "method": {"program": "The DFT code, in Gaussian basis sets, with all electrons and scalar relativity (X2C).", "structures": "Shapes, conformers and spins were searched with the learned potential OrbMol-v2. The lowest few of each spin were then relaxed in PBE0-D3(BJ), which also gave the harmonic vibrations. That used x2c-TZVPPall on C and H, and the energies' basis on other atoms.", "energies": "Single points on those structures, each with a search for lower electronic states, in x2c-TZVPPall (quadruple zeta from K on) with added diffuse functions, and with no counterpoise correction. Open shells are unrestricted, and so is a singlet where that lowers it. Each species has the spin that is lowest in ωB97M-V, which is the main method. ωB97M(2) is a double hybrid. Its second-order term can fail badly for a partly filled d shell, above all in the first row.", "CCSD(T)": "On restricted Hartree–Fock orbitals, in x2c-TZVPPall, plus MP2's change on going to x2c-QZVPPall with added diffuse functions. Hf to Hg instead have cc-pwCVTZ-PP and cc-pwCVQZ-PP, with core potentials. The valence is correlated, with any shells just under it, and the rest is frozen. It isn't extrapolated to a complete basis.", "thermal_terms": "An ideal gas at 1 bar, of rigid rotors with PBE0-D3(BJ)'s unscaled harmonic vibrations. The entropy of modes under about 100 cm⁻¹ is damped by Grimme's formula. Only one conformer counts, so entropies and free energies of floppy molecules are rough. All the methods share these terms, and the spin–orbit shift.", "charges_and_bond_orders": "Intrinsic charges and spin populations come from the DFT code's own form of intrinsic atomic orbitals, and bond orders are Wiberg–Mayer indices in similar orbitals.", "spin_orbit_coupling": "Its shift is that of self-consistent two-component PBE0, in a triple-zeta basis with spin–orbit core potentials on heavy atoms. A light degenerate radical has its first-order lowering instead, and a free F, Cl or Br atom has its hydride's shift plus that lowering (an atom's from the DFT code's built-in PBE atom)."}, "check_against_measurements": "This reaction counts as unchecked, as the check had too few cases like it. On 30 measured transition metals' bond enthalpies (nearly all to F, Cl or methyl, and none of them to Zr or Hf), ωB97M-V is off by a mean of 18 kJ/mol (4.8%), and passes the marks that were set beforehand.", "check_of_the_search": "Of 139 random reactions that were searched again, with 2.5 times the effort and other random starts, 0 of 263 species and 2 of 32 saddles came out over 4 kJ/mol lower. The largest fall in a barrier was 41 kJ/mol (13%). The reaction enthalpies moved by a mean of 0.1 kJ/mol (0.04%). That leaves out 1 whose repeat hadn't ended.", "doubts": ["Some of these results are doubtful; see the notes after them."], "products_less_reactants": {"enthalpy_at_298_K_kJ_per_mol": {"ωB97M-V": 222.4, "PBE0-D3(BJ)": 218.8, "r²SCAN-D4": 235.5, "ωB97M(2)": 223.8, "CCSD(T)": 206.5}, "agreement": "The 5 values agree on its sign. They span 29 kJ/mol, or 13% of ωB97M-V's.", "its_parts_kJ_per_mol": {"ωB97M-V electronic energy": 219.2, "spin–orbit shift": 4.5, "PBE0-D3(BJ) zero-point energy": -4.7, "heating to 298 K": 3.3}, "PBE0-D3(BJ)_entropy_at_298_K_J_per_mol_K": 101, "ωB97M-V_Gibbs_energy_at_1_bar_kJ_per_mol": {"298 K": 192, "500 K": 171, "700 K": 149}, "D3(BJ)_dispersion's_part_of_PBE0's_value_kJ_per_mol": 1.8}, "the_broken_bond_in_PBE0-D3(BJ)": {"ligand": "F", "distances_Å": {"Pt–F": 1.867}, "bond_order": 0.77, "relaxed_force_constant_N_per_m": 441, "ligand's_intrinsic_charge_e": -0.45, "ligand's_Bader_charge_e": -0.46, "electronic_energy_to_part_the_unrelaxed_fragments_kJ_per_mol": 218, "their_relaxation_afterwards_kJ_per_mol": {"the rest": -3, "the ligand": 0}}, "ceilings_on_the_rate": {"method": "A rough ceiling, as no path was searched: the equilibrium constant, times the rate at which the two products would rejoin if every collision of hard spheres 5 Å across did so, and at most kT/h. A barrier to rejoining, a change of spin or the need to line up makes the real rate lower, perhaps by powers of ten. It's the forward rate alone, in the high-pressure limit, so a small molecule at a reactor's pressure can be far slower, and a surface far faster. The rates aren't checked against measurements, and an error of 10 kJ/mol changes one 8-fold at 300 °C. The methods share their entropies, whose error can be tenfold too, and isn't in the spread.", "200 °C": {"log10_of_the_rate_per_s": {"ωB97M-V": -9.2, "PBE0-D3(BJ)": -8.8, "r²SCAN-D4": -10.7, "ωB97M(2)": -9.4, "CCSD(T)": -7.5}, "spread_across_methods_in_powers_of_ten": 3.2, "in_ωB97M-V": {"set_by": "the products' parting", "ΔH_kJ_per_mol": 224, "log10_of_the_prefactor_of_exp(−ΔH/RT)_per_s": 15.5}}, "300 °C": {"log10_of_the_rate_per_s": {"ωB97M-V": -4.9, "PBE0-D3(BJ)": -4.6, "r²SCAN-D4": -6.1, "ωB97M(2)": -5.1, "CCSD(T)": -3.5}, "spread_across_methods_in_powers_of_ten": 2.6, "in_ωB97M-V": {"set_by": "the products' parting", "ΔH_kJ_per_mol": 225, "log10_of_the_prefactor_of_exp(−ΔH/RT)_per_s": 15.6}}, "400 °C": {"log10_of_the_rate_per_s": {"ωB97M-V": -1.9, "PBE0-D3(BJ)": -1.6, "r²SCAN-D4": -2.9, "ωB97M(2)": -2.0, "CCSD(T)": -0.7}, "spread_across_methods_in_powers_of_ten": 2.3, "in_ωB97M-V": {"set_by": "the products' parting", "ΔH_kJ_per_mol": 226, "log10_of_the_prefactor_of_exp(−ΔH/RT)_per_s": 15.6}}}, "species": [{"species": "PtF3", "name": "platinum trifluoride", "formula": "F3Pt", "spin": "doublet", "⟨S²⟩_in_ωB97M-V": 0.754, "spins_tried": ["doublet", "quartet"], "starts_relaxed": {"by the learned potential": 34, "by DFT, until clearly higher": 11}, "in_PBE0-D3(BJ)": {"bonds_to_the_centre": [{"ligand": "F", "count": 1, "distances_Å": {"Pt–F": 1.867}, "bond_order": 0.77, "relaxed_force_constant_N_per_m": 441, "ligand's_intrinsic_charge_e": -0.45}, {"ligand": "F", "count": 2, "distances_Å": {"Pt–F": 1.85}, "bond_order": 0.67, "relaxed_force_constant_N_per_m": 491, "ligand's_intrinsic_charge_e": -0.5}], "angles_degrees": {"F–Pt–F": [92, 176]}, "centre's_charge_e": {"intrinsic": 1.45, "Bader": 1.52}, "centre's_intrinsic_spin_population": 0.7, "dipole_moment_D": 2.73, "highest_filled_level_eV": -9.05, "orbital_gap_eV": 3.09, "zero_point_energy_kJ_per_mol": 15.2, "entropy_at_298_K_J_per_mol_K": 322, "strongest_harmonic_infrared_bands_[cm⁻¹,km/mol]": [[102, 10], [135, 4], [251, 6], [657, 29], [702, 184]], "atoms_Å": "Pt 0.000 0.000 0.000; F -1.293 -0.719 -1.138; F -1.179 0.055 1.425; F 1.276 -0.005 -1.339"}}, {"species": "PtF2", "name": "platinum difluoride", "formula": "F2Pt", "spin": "triplet", "⟨S²⟩_in_ωB97M-V": 2.006, "spins_tried": ["singlet", "triplet"], "electronic_energies_of_other_low_spins_over_this_one_kJ_per_mol": {"broken-symmetry singlet (a mixture of spins, with ⟨S²⟩ = 1.00 in ωB97M-V)": {"ωB97M-V": 35.6, "PBE0-D3(BJ)": 34.3, "r²SCAN-D4": 32.3, "ωB97M(2)": 34.9}}, "starts_relaxed": {"by the learned potential": 18, "by DFT, until clearly higher": 6}, "in_PBE0-D3(BJ)": {"bonds_to_the_centre": [{"ligand": "F", "count": 2, "distances_Å": {"Pt–F": 1.821}, "bond_order": 0.79, "relaxed_force_constant_N_per_m": 520, "ligand's_intrinsic_charge_e": -0.48}], "angles_degrees": {"F–Pt–F": [180]}, "centre's_charge_e": {"intrinsic": 0.96, "Bader": 1.06}, "centre's_intrinsic_spin_population": 1.51, "dipole_moment_D": 0.0, "highest_filled_level_eV": -8.69, "orbital_gap_eV": 3.47, "zero_point_energy_kJ_per_mol": 10.5, "entropy_at_298_K_J_per_mol_K": 264, "strongest_harmonic_infrared_bands_[cm⁻¹,km/mol]": [[167, 8], [741, 170]], "atoms_Å": "Pt 0.000 0.000 0.000; F -1.548 0.244 0.927; F 1.548 -0.244 -0.927"}}, {"species": "F", "name": "fluorine atom", "formula": "F", "smiles": "[F]", "spin": "doublet", "⟨S²⟩_in_ωB97M-V": 0.752}], "notes_on_the_results": {"doubts": ["PtF2 has a degenerate ground state, whose spin–orbit lowering (about 9 kJ/mol to first order) is treated only roughly, and may be missed in part or wholly. Every method shares that error."]}, "run_times": ["search over shapes, conformers and spins, with the learned potential OrbMol-v2, 2 runs (3 to 4 atoms): 15 to 16 s each on 4 vCPUs (AMD EPYC, Intel Xeon).", "PBE0-D3(BJ) relaxations and vibrations, in the DFT code, 3 runs (1 to 4 atoms): 4 to 1,612 s each on 4 vCPUs (AMD EPYC).", "single points in four functionals, with PBE0's charges and bond orders, in the DFT code, 4 runs (1 to 4 atoms): 3 to 207 s each on 4 vCPUs (AMD EPYC).", "PBE0 single points without and with spin–orbit coupling, in the DFT code, 3 runs (2 to 4 atoms): 3 to 57 s each on 4 vCPUs (AMD EPYC).", "CCSD(T) in a triple-zeta basis, and MP2 in a quadruple-zeta one, in the DFT code, 2 runs (3 to 4 atoms): 37 to 317 s each on 8 vCPUs (AMD EPYC).", "CCSD(T) in a triple-zeta basis, and MP2 in a quadruple-zeta one, in the DFT code (1 atoms): 4 s on 4 vCPUs (AMD EPYC).", "PBE0-D3(BJ) single points of the two unrelaxed fragments, in the DFT code (3 atoms): 17 s on 4 vCPUs (AMD EPYC)."]}